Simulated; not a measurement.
{"subject": "Si with Sb on 0.463% of the Si sites (2.3×10²⁰ cm⁻³)", "series": ["Dopants on 0.463% of the Si sites of Si (2.3×10²⁰ cm⁻³)", "Sb in Si"], "host": {"name": "Si", "space_group": "Fd-3m", "conventional_vectors_ang": {"a": [5.444, 0.0, 0.0], "b": [0.0, 5.444, 0.0], "c": [0.0, 0.0, 5.444]}, "about": "Its lattice was relaxed beforehand in our DFT code, with r²SCAN.", "conduction_edge_at": "0.83 of the way from Γ to X", "valence_edge_at": "Γ"}, "cell": {"about": "One neutral dopant in a periodic cell with the undoped lattice, so the dopants form an ordered array, all of them substitutional, with no pairs, clusters or compensating defects. It doesn't show whether so much can be dissolved, or how much of it would be active in a real sample. In particular, one neutral dopant can't form a negative DX centre by taking another's electron.", "formula": "Si215Sb", "nearest_dopants_apart_ang": 16.3, "vectors_ang": [[16.333, 0.0, 0.0], [0.0, 16.333, 0.0], [0.0, 0.0, 16.333]]}, "structure": {"method": "r²SCAN in VASP 6.6.1 (our patched build), on a k-mesh of 3×3×3, through Γ, with our own optimiser. PBEsol first relaxed 6 starts with no symmetry in a cell of 64 atoms: the dopant on its site, with its neighbours moved out or in, with a bond broken in either of two ways, and shaken. r²SCAN then relaxed the lowest few there, each with the symmetry that it nearly had, and the best once more with no symmetry and a bond stretched. The lowest, and up to three others that might be lower at this concentration, were then relaxed in this cell. A form with less symmetry is taken only if it's lower by about 0.03 eV. In r²SCAN, a dopant whose valence differs from the replaced atom's began with a moment, and unless one is given lost it, or was lower without it. A hybrid's own relaxation, which wasn't run, might trap a carrier that this leaves free.", "site": "Si site, beside 4 Si", "point_group": "-43m", "keeps_the_site's_symmetry": true, "dopant's_move_ang": 0.0, "bonds_ang": ["Si 2.564", "Si 2.564", "Si 2.564", "Si 2.564"], "the_replaced_atom's_bonds_ang": ["Si 2.357", "Si 2.357", "Si 2.357", "Si 2.357"], "atoms_near_the_dopant_ang": ["Sb 0.000 0.000 0.000", "Si -1.480 -1.480 -1.480", "Si -1.480 1.480 1.480", "Si 1.480 -1.480 1.480", "Si 1.480 1.480 -1.480", "Si 0.013 2.758 2.758", "Si -0.013 2.759 -2.758", "Si -0.013 -2.758 2.758", "Si 0.013 -2.758 -2.758", "Si 2.758 0.013 2.758", "Si 2.759 -0.013 -2.758", "Si 2.758 2.758 0.013", "Si 2.759 -2.758 -0.013", "Si -2.758 -0.013 2.758", "Si -2.758 0.013 -2.758", "Si -2.758 2.759 -0.013", "Si -2.758 -2.758 0.013"]}, "lattice_strain": {"method": "r²SCAN in VASP 6.6.1 (our patched build): the doped cell's stress, less the undoped cell's and corrected for the plane waves' cutoff and the forces left on its atoms, over the host's stiffness. This is the strain that would free the cell, to first order, averaged over the dopant's orientations. It includes the free carriers' own effect. The bands below are at the undoped lattice, and the gap's further change is the undoped host's under this strain, in r²SCAN.", "known_error": "Against measured lattices, for 17 dopants in Si, Ge, diamond, GaAs, GaSb and two oxides, the median error in the strain over the dopants' density was 0.25 Å³, or 9%, with every sign right, which passed our check. In those oxides, Nb's in SrTiO₃ was 1% too large, and Sn's in In₂O₃ 37% too small. It has no layered host.", "mean_linear_strain_percent": 0.071, "linear_strain_over_the_dopants'_density_ang3": 3.11, "gap's_further_change_eV": 0.004}, "bands": {"method": "Each method is a self-consistent run in VASP 6.6.1 (our patched build) on the structure above, with a Gaussian smearing of 0.08 eV and no spin–orbit coupling. Our own script unfolds its orbitals by projecting them on the host's Bloch states. A doped cell's band edge is where most of the weight of the host's edge state has gone, so the dopant's own states may lie in the gap beyond it. Where the dopant splits degenerate states, an edge or valley is the mean of those that fold onto one k-point of the cell. Changes are from the same cell with no dopant, and an edge's own shift is against the mean potential at the cores of the host's atoms beyond the dopant's neighbours. A share on an atom is that of the weight within all the atoms' spheres. Carriers count as free where over half of their orbital (or 35%, if that gives a whole number of them) lies on the host's few states nearest the edge, or nearly all on its nearest dozen, and the edge itself holds some. Two filled orbitals that share one such state evenly count as one. The plane waves reach 330 eV, with the PAW files Sb_GW and Si_GW. The undoped host's Fermi surface for that many carriers comes from fine k-meshes of its primitive cell, in the same method, at 0 K, and gives the rigid bands' values. The unfolded band's shift and slope at 2 pairs of k-points then give the values with the dopant, and those with the same carriers in a uniform background in its place. Those points lie away from the array's Bragg planes, on HSE06's surface for the nearest of 0.5, 1, 2 or 3 carriers in the cell. An ordered array also slows an orbital just by mixing in the host's states that it folds nearby, as a random alloy wouldn't. So the slope is divided by that which the same mixture of up to 14 of the nearest would have in the rigid bands. The Fermi level and the edges keep the array's repulsion between those states, except among nearly level ones, whose mean is taken. The optical mass is ne²/ε₀ωp², with ωp unscreened, so a measured plasma edge lies lower by about √ε∞. It has no enhancement by phonons. None of these functionals has the carriers' dynamical screening, which narrows a real doped crystal's gap, and only the hybrid has part of their exchange. The array folds host states near the conduction edge onto each other, and the dopant's self-consistent potential mixes them. The scattering potential is the root-mean-square matrix element between those that first become nearly level, about 0.00 eV from the edge and 0.39 Å⁻¹ apart, times the cell's volume. Where a second band is nearly level at the same wavevector, the mean includes the element with it too, which may be zero by symmetry. In the Born approximation the rate of scattering between them goes as its square. It isn't a mobility, and says nothing of scattering between other states. It's left out where the dopant mixes them strongly with further levels.", "known_error": "The masses missed our check against measured plasma energies: for 10 pairs of host and dopant, HSE06's median error was 32%, and the meta-GGAs' 19 to 34%. In HSE06, Mo in In₂O₃ got no mass, and counts as a miss. P in Ge was within 1%, Sn in In₂O₃ about 10% too light, C in GaAs 45% too heavy, and Nb in SrTiO₃ 65% too light. Two labs' masses for Al in ZnO themselves differ by a factor of 1.8. The rise of the absorption edge, or of the Fermi level over the valence edge, missed our check: for 10 donors in oxides and GaN, HSE06's was always above the measured one, by a median of 0.24 eV, or 82%, and the meta-GGAs' by 0.23 to 0.29 eV. It had the right order in 39 of the 41 pairs of one lab's samples that differ by over 0.05 eV. The gap's narrowing by carriers missed our check: for Si in β-Ga₂O₃ and Zn in GaAs, HSE06 gave only about 12% of that inferred from measurements, and the meta-GGAs about 5%. In our tests on F in ZnO and Al in Si, a cutoff of 620 eV with finer grids moved the meta-GGAs' change of gap, Fermi level and mass by at most 1%. For Al in 54 atoms of Si, a finer k-mesh moved HSE06's by 3%, 1% and under 1%. The array's shape matters. For 147 dopants in two shapes of cell, scaled to one concentration, r²SCAN's change of gap differed by a median of 0.012 eV (28% of it), and for one in ten by over 0.04 eV, or more than its own size. Between two shapes of cell, for 120 donors and acceptors in r²SCAN, the dopant's effect on the Fermi level differed by a median of 0.006 eV (2% of its depth), and for one in ten by over 0.04 eV (9%). Its effect on the mass differed by under 4% of the mass for nine in ten.", "r²SCAN, a meta-GGA": {"k_mesh": "3×3×3, through Γ", "spin": "It was run without spin.", "outcome": "Each dopant gives 1 free electron to the host's conduction band, or 2.3×10²⁰ cm⁻³.", "undoped_gap_eV": 0.779, "gap_change_eV": -0.01, "conduction_edge": {"shift_eV": -0.023, "weight_kept_percent": 99, "on_the_dopant_percent": 1.8}, "valence_edge": {"shift_eV": -0.013, "weight_kept_percent": 100, "on_the_dopant_percent": 0.8}, "free_electrons": {"with_the_dopant": {"fermi_level_above_the_conduction_edge_eV": 0.119, "fermi_level_above_the_valence_edge_eV": 0.888, "optical_mass_in_electron_masses": 0.308, "unscreened_plasma_energy_eV": 1.01}, "undoped_in_a_uniform_background": {"gap_change_eV": -0.002, "fermi_level_above_the_conduction_edge_eV": 0.12, "optical_mass_in_electron_masses": 0.304, "unscreened_plasma_energy_eV": 1.02}, "undoped_with_rigid_bands": {"fermi_level_above_the_conduction_edge_eV": 0.12, "optical_mass_in_electron_masses": 0.304, "unscreened_plasma_energy_eV": 1.02, "states_at_the_fermi_level_per_eV_cm3": 3.1e+21}, "rigid_bands'_change_with_spin_orbit_coupling": {"fermi_level's_depth_eV": 0.0, "optical_mass_percent": 0}}, "band_at_the_fermi_surface": {"slope_over_the_undoped_band's": 0.98, "at_each_pair_of_k_points": [0.98, 0.98], "with_only_the_seven_nearest_put_down_to_the_array": 0.98, "with_the_array's_own_slowing": 0.98, "weight_kept_percent": 98, "on_the_dopant_percent": 3.1, "mostly_in_its_shell": "s", "on_the_replaced_atom_when_undoped_percent": 0.5}, "scattering_potential_for_electrons_eV_ang3": 16.0}, "TASK, a meta-GGA made for band gaps": {"k_mesh": "3×3×3, through Γ", "spin": "It was run without spin.", "outcome": "Each dopant gives 1 free electron to the host's conduction band, or 2.3×10²⁰ cm⁻³.", "undoped_gap_eV": 1.024, "gap_change_eV": -0.015, "conduction_edge": {"shift_eV": -0.028, "weight_kept_percent": 99, "on_the_dopant_percent": 1.9}, "valence_edge": {"shift_eV": -0.013, "weight_kept_percent": 100, "on_the_dopant_percent": 0.8}, "free_electrons": {"with_the_dopant": {"fermi_level_above_the_conduction_edge_eV": 0.122, "fermi_level_above_the_valence_edge_eV": 1.132, "optical_mass_in_electron_masses": 0.299, "unscreened_plasma_energy_eV": 1.03}, "undoped_in_a_uniform_background": {"gap_change_eV": -0.005, "fermi_level_above_the_conduction_edge_eV": 0.123, "optical_mass_in_electron_masses": 0.291, "unscreened_plasma_energy_eV": 1.04}, "undoped_with_rigid_bands": {"fermi_level_above_the_conduction_edge_eV": 0.123, "optical_mass_in_electron_masses": 0.291, "unscreened_plasma_energy_eV": 1.04, "states_at_the_fermi_level_per_eV_cm3": 3e+21}}, "band_at_the_fermi_surface": {"slope_over_the_undoped_band's": 0.97, "at_each_pair_of_k_points": [0.97, 0.97], "with_only_the_seven_nearest_put_down_to_the_array": 0.97, "with_the_array's_own_slowing": 0.97, "weight_kept_percent": 97, "on_the_dopant_percent": 2.8, "mostly_in_its_shell": "s", "on_the_replaced_atom_when_undoped_percent": 0.5}, "scattering_potential_for_electrons_eV_ang3": 28.0}, "LAK, a meta-GGA made for gaps and bonding": {"k_mesh": "3×3×3, through Γ", "spin": "It was run without spin.", "outcome": "Each dopant gives 1 free electron to the host's conduction band, or 2.3×10²⁰ cm⁻³.", "undoped_gap_eV": 1.137, "gap_change_eV": -0.012, "conduction_edge": {"shift_eV": -0.025, "weight_kept_percent": 99, "on_the_dopant_percent": 2.0}, "valence_edge": {"shift_eV": -0.013, "weight_kept_percent": 100, "on_the_dopant_percent": 0.7}, "free_electrons": {"with_the_dopant": {"fermi_level_above_the_conduction_edge_eV": 0.114, "fermi_level_above_the_valence_edge_eV": 1.239, "optical_mass_in_electron_masses": 0.323, "unscreened_plasma_energy_eV": 0.989}, "undoped_in_a_uniform_background": {"gap_change_eV": -0.001, "fermi_level_above_the_conduction_edge_eV": 0.115, "optical_mass_in_electron_masses": 0.314, "unscreened_plasma_energy_eV": 1.0}, "undoped_with_rigid_bands": {"fermi_level_above_the_conduction_edge_eV": 0.115, "optical_mass_in_electron_masses": 0.314, "unscreened_plasma_energy_eV": 1.0, "states_at_the_fermi_level_per_eV_cm3": 3.2e+21}}, "band_at_the_fermi_surface": {"slope_over_the_undoped_band's": 0.97, "at_each_pair_of_k_points": [0.98, 0.96], "with_only_the_seven_nearest_put_down_to_the_array": 0.97, "with_the_array's_own_slowing": 0.97, "weight_kept_percent": 97, "on_the_dopant_percent": 2.9, "mostly_in_its_shell": "s", "on_the_replaced_atom_when_undoped_percent": 0.5}, "scattering_potential_for_electrons_eV_ang3": 17.0}, "no_result": {"HSE06": "It wasn't run in this cell."}, "agreement": "The methods agree on the number of free carriers. At the undoped lattice the gap narrows in r²SCAN, TASK and LAK. Against the rigid bands', the optical mass changes by no more than 8% in r²SCAN, TASK and LAK."}, "run_times": ["PBEsol relaxation of a doped cell in VASP, 6 runs (64 atoms): 213 to 375 s each on 8 vCPUs (AMD EPYC, Intel Xeon).", "r²SCAN relaxation of a doped cell in VASP (64 atoms): 493 s on 16 vCPUs (Intel Xeon).", "r²SCAN relaxation of a doped cell in VASP, 2 runs (64 to 216 atoms): 1,474 to 2,761 s each on 32 vCPUs (AMD EPYC).", "r²SCAN bands of the doped cell in VASP (216 atoms): 1,411 s on 32 vCPUs (AMD EPYC).", "r²SCAN bands of the undoped cell in VASP (216 atoms): 1,286 s on 32 vCPUs (Intel Xeon).", "r²SCAN bands of the undoped cell with carriers in a uniform background in VASP (216 atoms): 1,597 s on 32 vCPUs (AMD EPYC).", "TASK bands of the doped cell in VASP (216 atoms): 1,116 s on 32 vCPUs (AMD EPYC).", "TASK bands of the undoped cell in VASP (216 atoms): 2,883 s on 32 vCPUs (AMD EPYC).", "TASK bands of the undoped cell with carriers in a uniform background in VASP (216 atoms): 5,217 s on 32 vCPUs (AMD EPYC).", "LAK bands of the doped cell in VASP (216 atoms): 1,793 s on 32 vCPUs (AMD EPYC).", "LAK bands of the undoped cell in VASP (216 atoms): 2,364 s on 32 vCPUs (AMD EPYC).", "LAK bands of the undoped cell with carriers in a uniform background in VASP (216 atoms): 1,607 s on 32 vCPUs (Intel Xeon).", "r²SCAN stress of the doped cell in VASP (216 atoms): 2,639 s on 32 vCPUs (AMD EPYC).", "r²SCAN stress of the undoped cell in VASP (216 atoms): 1,795 s on 32 vCPUs (AMD EPYC)."]}